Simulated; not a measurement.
{"formula": "Hg4Te3Se", "space_group": "Pmn2_1", "property": "Seebeck coefficient against doping and temperature", "of": {"carriers": "holes"}, "method": {"name": "Boltzmann equation at a constant relaxation time, on r²SCAN's bands with spin–orbit coupling and without rVV10", "program": "The DFT code and BoltzTraP2 26.3.1", "known_error": "In our tests on six undoped semimetals at 300 K, it had the wrong sign in four, and missed the measured coefficients by 9 to 177 μV/K. In later tests with the DFT code on ScAs and WSi₂, whose bands overlap by over 1 eV, it had the right signs, and missed their small coefficients by up to 7 μV/K. In our tests on 18 doped crystals with gaps under 1 eV in r²SCAN, it missed 76 measured coefficients by 24 μV/K in the median, and nine in ten by under 100. Our checks add no k-points between the lines that a note describes, so a value can occasionally be off by several times what they show, above all where many bands cross near an edge, as in a supercell."}, "notes": ["The undoped values hang on the gap, and the coefficient above all on the assumption that electrons and holes have the same relaxation time.", "Each mass is that of one parabolic band with as many holes and the same conductivity or Seebeck coefficient. Those are of the holes alone, and count the undoped crystal's own among them.", "The values without an axis are for grains of all orientations side by side.", "While one sign of carrier conducts, the coefficient depends on how the relaxation time changes with energy, and not on its length. The second set of values has scattering in proportion to the density of states, which in doped crystals missed measurements by more, nearly always falling short, and sometimes had the wrong sign.", "The highest power factor is sought among the dopings of 10¹⁷ to 10²¹ per cm³ that give the coefficient the carriers' own sign, and leave the Fermi level within 0.5 eV of the gap.", "Doping only moves the Fermi level in the static crystal's bands, which is crude at 10²¹ per cm³. Phonon drag and polarons are left out, and whether the crystal can be so doped or so heated isn't calculated."], "caution": "Some of these results are doubtful; see the notes after them.", "structure": {"cell": {"a": 9.084, "b": 7.853, "c": 7.461}, "sites": [["Hg", "2a", 0, 0.1489, 0], ["Hg", "2a", 0, 0.8268, 0.4817], ["Hg", "4b", 0.2422, 0.6688, 0.006], ["Te", "2a", 0, 0.1616, 0.6225], ["Te", "4b", 0.2481, 0.3293, 0.1262], ["Se", "2a", 0, 0.8292, 0.1235]], "relaxed_in": "r²SCAN+rVV10", "starting_structure": "a calculated one from the Alexandria database"}, "values": {"net_doping_per_cm3": [1e+18, 1e+19, 1e+20, 1e+21], "seebeck_coefficient_microvolt_per_K": {"300 K": [-56, null, 100, 24], "600 K": [-65, -4, 152, 52], "900 K": [-63, -35, 148, 79]}, "seebeck_coefficient_with_scattering_by_density_of_states_microvolt_per_K": {"300 K": [null, -138, 48, 6], "600 K": [null, null, null, 12], "900 K": [-88, -99, -116, 19]}, "seebeck_coefficient_by_axis_microvolt_per_K": {"a": {"300 K": [null, null, 94, null], "600 K": [-56, 4, 146, 44], "900 K": [-55, -27, 144, 72]}, "b": {"300 K": [-54, 120, 98, 27], "600 K": [-62, -1, 149, 53], "900 K": [-59, -31, 147, 78]}, "c": {"300 K": [-73, 122, 111, 27], "600 K": [-80, -18, 161, 58], "900 K": [-74, -46, 153, 87]}}, "conductivity_over_relaxation_time_1e18_per_ohm_m_s": {"300 K": [0.55, 0.61, 3.6, 30], "600 K": [1.7, 1.5, 3.7, 29], "900 K": [3.2, 2.9, 4.0, 28]}, "conductivity_over_relaxation_time_by_axis_1e18_per_ohm_m_s": {"a": {"300 K": [null, 0.71, 4.0, 30], "600 K": [1.8, 1.6, 3.9, 28], "900 K": [3.2, 3.0, 4.2, 27]}, "b": {"300 K": [0.58, 0.63, 3.7, 30], "600 K": [1.7, 1.5, 3.7, 30], "900 K": [3.1, 2.9, 4.1, 28]}, "c": {"300 K": [0.46, 0.48, 3.2, 31], "600 K": [1.6, 1.4, 3.3, 30], "900 K": [3.2, 2.9, 3.8, 30]}}, "undoped_seebeck_coefficient_microvolt_per_K": {"300 K": -78, "600 K": -71, "900 K": -65}, "undoped_seebeck_coefficient_with_scattering_by_density_of_states_microvolt_per_K": {"300 K": null, "600 K": null, "900 K": -86}, "undoped_seebeck_coefficient_by_axis_microvolt_per_K": {"a": {"300 K": null, "600 K": -62, "900 K": -58}, "b": {"300 K": -75, "600 K": -67, "900 K": -62}, "c": {"300 K": -96, "600 K": -85, "900 K": -77}}, "undoped_conductivity_over_relaxation_time_1e18_per_ohm_m_s": {"300 K": 0.6, "600 K": 1.8, "900 K": 3.2}, "undoped_conductivity_over_relaxation_time_by_axis_1e18_per_ohm_m_s": {"a": {"300 K": null, "600 K": 1.9, "900 K": 3.2}, "b": {"300 K": 0.63, "600 K": 1.8, "900 K": 3.2}, "c": {"300 K": 0.5, "600 K": 1.7, "900 K": 3.2}}, "undoped_carriers_of_each_sign_per_cm3": {"300 K": 2.2e+18, "600 K": 7.4e+18, "900 K": 1.5e+19}, "fermi_level_below_the_valence_band_top_eV": {"300 K": [-0.03, 0.01, 0.11, 0.43], "600 K": [-0.07, -0.04, 0.09, 0.42], "900 K": [-0.12, -0.09, 0.05, 0.4]}, "conductivity_mass_in_electron_masses": {"300 K": [0.58, 0.63, 0.78, 0.93], "600 K": [0.74, 0.75, 0.8, 0.96], "900 K": [0.81, 0.81, 0.83, 0.99]}, "seebeck_mass_in_electron_masses": {"300 K": [0.58, null, 0.79, 0.81], "600 K": [0.74, 0.75, 0.8, 0.88], "900 K": [0.79, 0.8, 0.82, 0.92]}, "highest_power_factor_over_relaxation_time_1e10_W_per_m_K2_s": {"300 K": null, "600 K": 10, "900 K": 19}, "doping_at_that_power_factor_per_cm3": {"300 K": null, "600 K": 3e+20, "900 K": 5e+20}, "seebeck_coefficient_at_that_power_factor_microvolt_per_K": {"300 K": null, "600 K": 110, "900 K": 110}, "gap_of_these_bands_eV": 0.01}, "ground_state": {"method": "r²SCAN+rVV10", "program": "dft", "energy_above_hull_meV_per_atom": 16, "magnetic_order": "none"}, "notes_on_the_results": {"notes": ["The undoped crystal's own electrons and holes change the coefficient by 10 μV/K or more up to 10¹⁹ per cm³ at 300 K, up to 10²⁰ at 600 K and up to 10²⁰ at 900 K, and the second set's often at heavier doping and lower temperature too. Those values, of which some even have their sign reversed, hang on the gap, and on giving electrons and holes the same relaxation time. r²SCAN usually makes a gap too narrow. HSE06 gives these bands no gap.", "The bands have next to no gap or overlap, against a gap or overlap of under 0.05 eV without spin–orbit coupling. A narrow gap or an overlap can change much with the method, and these results with it.", "Within 0.3 eV of their top, the valence bands have maxima at a point near k = (0, 0, 0.06) (2 valleys). Here k is in the reciprocal axes of the conventional cell. Valleys with a barrier of under 15 meV between them count as one. Where two bands cross, the interpolation can make the crossing look like a valley.", "The sums count the calculated bands' states within 1.2 eV of the band edges, with BoltzTraP2's limit on the Fermi function's argument (fd._FD_XMAX) set to 60. For the second set, our script finds the mean squared velocity at each energy in bins of 0.005 meV, on up to eight randomly shifted k-meshes.", "BoltzTraP2 interpolated the bands from 425 k-points that symmetry leaves distinct, and misses further points near the edges by about 1 meV. The crystal's lattice planes lie up to 9.1 Å apart, so each k-point near a band edge was put on a line of 12 across the zone, at right angles to those planes. As a check, the sums were repeated with lines of half as many, and with a Fourier series that is smoother from one line to the next, and on a coarser mesh of the interpolated bands, each time with other random shifts. That changes the given tables of Seebeck coefficients and conductivities by 5% or less, with a coefficient's size taken as at least 86 μV/K and at most 500. Any that it changes by over 5%, or doesn't give, is null, as is an axis's coefficient wherever its conductivity is. So is any mass or power factor that rests on one, or itself changes by over 10%, or whose best doping isn't settled.", "If the real crystal has a gap, even HSE06 may leave it too narrow or closed, since the structure was relaxed without one, which can move the bonds that set it.", "The remaining notes are on the crystal's structure and ground state.", "The ground state's bands, in r²SCAN+rVV10, touch or overlap only slightly, and that functional can close a real gap."]}, "run_times": {"this_property": ["r²SCAN single point (16 atoms, 3×3×3 k-mesh): 21 s on 4 vCPUs (AMD EPYC).", "r²SCAN single point (16 atoms, 160 k-points): 29 s on 16 vCPUs (AMD EPYC).", "r²SCAN single point with band energies, 3 runs (16 atoms, 96 k-points): from 16 s (bands at 7 k-points) to 47 s (bands at 114 k-points) on 16 vCPUs (AMD EPYC), summing to 83 s.", "r²SCAN+SOC single point with band energies, 4 runs (16 atoms, 96 k-points): from 98 s (bands at 20 k-points) to 2.6 min (bands at 58 k-points) on 16 vCPUs (AMD EPYC), summing to 8.1 min.", "r²SCAN+SOC single point with band energies, 3 runs (16 atoms, 96 k-points): from 4.7 min to 5.0 min (both of those: bands at 101 k-points) on 16 vCPUs (Intel Xeon), summing to 15 min.", "BoltzTraP2, band interpolation and Boltzmann transport, 4 runs (16 atoms, 16 bands): from 8 s to 32 s (both of those: 425 irreducible k-points) on 4 vCPUs (AMD EPYC), summing to 69 s.", "BoltzTraP2, band interpolation and search for valleys (16 atoms, 16 bands, 127 irreducible k-points): 4 s on 4 vCPUs (AMD EPYC).", "Together these used 6.6 vCPU-hours."]}}